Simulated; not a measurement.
{"formula": "MgH2F6", "space_group": "C2/c", "property": "refractive index and optical absorption", "method": {"name": "r²SCAN by independent particles, moved to HSE06's gap, without excitons, local fields, phonons or spin–orbit coupling", "program": "dft", "known_error": "In our tests on 54 crystals with direct gaps over 1.2 eV, it missed the refractive index measured below the gap by 3% on average, while Abbe numbers were about a quarter too high, and absorption near the edge was often only half the measured."}, "notes": ["The onsets rest on HSE06's gap, which is too narrow in such halides, and leave out excitons, which lower a real edge and so take back part of that error. In our tests on five, that gap lay from 1.5 eV under the measured edge of absorption to 0.3 above it.", "Coordinates of k are in the reciprocal axes of the conventional cell.", "The remaining notes are on the crystal's structure and ground state.", "The gap of a halide in r²SCAN is typically 25 to 35% too narrow, by our tests."], "values": {"refractive_index_at_long_wavelengths": 1.35, "electronic_permittivity": 1.82, "refractive_index_at_589_nm": 1.35, "refractive_index_at_589_nm_by_polarisation": {"at 16° from c": 1.28, "along b": 1.35, "at 33° from a": 1.42}, "birefringence_at_long_wavelengths": 0.127, "birefringence_at_589_nm": 0.132, "abbe_number": 100, "onset_of_direct_absorption_at_1_per_μm_eV": 6.87, "onset_above_band_gap_eV": 0.05, "onset_of_direct_absorption_at_10_per_μm_eV": 7.64, "direct_absorption_at_589_nm_per_μm": 0, "efficiency_of_an_ideal_solar_cell_0.5_μm_thick_by_direct_absorption_percent": 0.0}, "structure": {"cell": {"a": 8.209, "b": 8.605, "c": 5.611, "beta": 107.14}, "sites": [["Mg", "4e", 0, 0.0816, 0.25], ["H", "8f", 0.2389, 0.1864, 0.718], ["F", "8f", 0.0729, 0.4563, 0.5581], ["F", "8f", 0.1212, 0.0839, 0.616], ["F", "8f", 0.1727, 0.2304, 0.2064]], "relaxed_in": "r²SCAN", "starting_structure": "a calculated one from the Alexandria database"}, "ground_state": {"method": "r²SCAN", "program": "dft", "energy_above_hull_meV_per_atom": 16, "magnetic_order": "none"}, "notes_on_the_results": {"notes": ["Every transition is moved up by 2.31 eV, which makes the least direct gap 6.87 eV, as in HSE06. The band gap in HSE06 is 6.81 eV, and without phonons nothing is absorbed between the two.", "The transition across r²SCAN's least direct gap, at a point near k = (0.38, 0.02, 0.31), is forbidden or nearly so: its Kane energy 2|p|²/m is under 0.01 eV. No transition at that point up to 3.0 eV higher has a mean Kane energy of 1 eV.", "The polarisations' onsets lie close together: their spread, from where one reaches 1 per μm to where all do, is 0.02 eV.", "Up to 14 eV, the mean ε₂, smoothed by 0.1 eV, has peaks of 0.73 at 7.8 eV and 7.6 at 13.0 eV."]}, "run_times": {"this_property": ["HSE06 single point with band energies (18 atoms, 36 k-points, bands at 7 k-points): 10 s on 16 vCPUs (AMD EPYC).", "r²SCAN single point with independent-particle optics (18 atoms, 96 k-points, 100 bands, k·p interpolation between the k-points): 50 s on 4 vCPUs (Intel Xeon).", "r²SCAN single point with independent-particle optics (18 atoms, 96 k-points, 1 k-point for the optics, 31 empty bands): 22 s on 4 vCPUs (Intel Xeon).", "Together these used 7.5 vCPU-minutes."]}}